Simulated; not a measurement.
{"property": "capture of carriers at a defect's level", "host": "wurtzite ZnO", "formula": "ZnO", "space_group": "P6_3mc", "defect": "Se on a site of O", "symbol": "Se_O", "level": "(+1/0)", "series": ["Capture at the levels of Se_O in wurtzite ZnO", "Capture at the (+1/0) level of Se_O in wurtzite ZnO, alone and with a neighbouring defect", "Capture at the (+1/0) level of defects on a site of O in wurtzite ZnO", "Capture at the (+1/0) level of Se on an anion's site, in several hosts"], "method": "Every value is calculated by DFT, and not measured, in our plane-wave PAW DFT code. Each is under its method's name: the screened hybrid HSE06; DD-r²SCAN, which is r²SCAN with a share of 1/ε∞ = 0.229 of unscreened exact exchange; the middle-range hybrid HISS; or plain r²SCAN, whose gap is too narrow. The cell has 140 sites, on r²SCAN's lattice, with one mean-value k-point and smooth cutoffs centred on 510 eV (HSE06 and HISS) and 540 eV (DD-r²SCAN and r²SCAN). Each charge's start came from a search of many sites, shapes and spins in r²SCAN and HSE06. HSE06 relaxed those starts. To find two states that a downhill path joins, one charge's structure is then given the other charge and relaxed. Each method relaxed both states at those spins, and followed each along the line through the minima, with closed shells kept unpolarised. Lower electronic states were searched for at both minima's structures, and not at the other points. The points take a looser SCF tolerance than the default, which moved a test's energy by under 0.2 meV. Where the carrier leaves its orbital on the defect, the difference of the two curves is extended as a straight line. Levels have Kumagai and Oba's correction (Phys. Rev. B 89, 195205), and count from that method's own band edges. The ions beyond the cell are added, as a second vibration that a point charge displaces, to the relaxation energies, Huang–Rhys factors, light, barriers and cross-sections. Cross-sections follow Alkauskas, Yan and Van de Walle (Phys. Rev. B 90, 075202), on each method's anharmonic curves. All take HSE06's electron–phonon coupling with the bands within 26 meV of the edge, uncorrected for the cell's charge, and a point charge's Sommerfeld factor at HSE06's harmonic mean mass. That analysis is by our own code. There is no spin–orbit coupling, dispersion term, vibrational entropy or narrowing of the gap by vibrations.", "lab_check": {"result": "This kind missed most of the marks that were set before it was compared with measurements. Only its levels passed. The figures are HSE06's, mostly for Si, Ge and GaN, and no gate oxide or silicon nitride was checked.", "levels": "Passed in HSE06 and DD-r²SCAN, and missed in the other two. 55 of 57 were found, and missed by 0.13 eV on average (10% of the gap), and by up to 0.67. DD-r²SCAN's missed by 0.13, HISS's by 0.18 and r²SCAN's by 0.28. Differences within a host missed by 0.14 eV, which is 90% of their mean size, though those over 0.2 eV had the right sign in 93% of pairs. The only three in oxides (Ga₂O₃ and ZnO) were all about 0.4 eV too shallow (34 to 71% of their depth). HSE06's gaps of GaN and AlN are 8% too narrow, and the other hybrids' 5 to 16% too wide. Oxides' gaps may be further off.", "relaxation_energies": "Missed. 20 were too large by 0.17 eV on average (53% of the measured mean), as an offset and not a factor, and the other hybrids' were larger still. In GaN about 0.07 eV of that comes from how the measured ones are defined. Changes within a host were good to 28%, and those over 0.1 eV had the right sign in 96% of pairs. Ten phonon energies were 37% too low, largely as they leave out the ions beyond the cell.", "light": "Missed. All 16 energies were too low, by 0.45 eV on average (17%; DD-r²SCAN's missed by 12% and HISS's by 11%) and by up to 1.3 in ZnO, though changes over 0.2 eV within a host all had the right sign. Ten widths in GaN were within 11% on average, but their order was unreliable.", "cross_sections": "Missed badly. 30 of 44 got a value. The 16 that release under three times their relaxation energy were off by a median factor of 10, and by up to 10⁵. The other 14 were off by a median factor of about 6,000, and by up to 10¹⁰ or more, nearly all too low, as were all 7 at attractive centres.", "barriers": "Missed. The cross-sections' own had a value for only 11, which missed by 0.02 eV on average, or as much as their size. Of the 16 classical barriers on the curves, 8 were under 0.1 eV, and the rest were 0.12 to 2.3 eV. So a high barrier or a small cross-section here doesn't show that the real capture is slow."}, "known_error": "A random sample, of 69 levels of 25 defects, was repeated in HSE06 in a cell about twice as large, at one k-point. In gaps over 2 eV the levels moved by 0.3% of the gap on average, the relaxation energies by 1.5% of their mean and the barriers by 5% of theirs. In narrower gaps those were 1.3%, 7% and 27%, the last mostly in a few cases. Cross-sections typically moved under twofold, but at worst by over 10⁵ (in Ge). By the later, fuller set of those repeats, about one in nine distances between the minima, and one in seven Huang–Rhys factors, moved by 10% or more. Searching 26 crossings in all coordinates changed their barriers by about 20% of their mean, and lowered 5 by over 0.1 eV. In a small cell, VASP's HSE06 repeated 172 sums of the two relaxation energies to 0.3% of their mean in the wider gaps, and to 0.5% in the narrower. In one more it ended in another electronic state, and was 55% higher. A barrier that rests on an extended curve is rough. Searching 47 defects again, with three times the random moves, found a state that was over 0.1 eV lower at 5 of their 154 stable charges (3%), all in oxides.", "definitions": "Q is the mass-weighted distance along the straight line from the higher charge's minimum (x = 0) to the lower's (x = 1). A charge's relaxation energy is its energy at the other's structure above its own minimum. Its phonon energy is from the cell's curvature along Q about that minimum, and its Huang–Rhys factor counts the phonons in its relaxation. A barrier on the curves is the least classical energy at which the two states meet, with the carrier at its band's edge. Tunnelling or a crossing off the line can make a real activation energy far lower, and a repulsive centre's field adds to it. Marcus's is (released − λ)²/4λ, for the mean relaxation energy λ, where the two are within twofold. A capture is inverted if it releases more than the final charge's relaxation energy. Light's energies are vertical ones, between the level and that band's edge. They're given where they lie in the gap and both charges keep the carrier on the defect, and don't show that it glows. A width is at half height, for a Gaussian. It takes one vibration along the line for all those in the cell, and so is narrower than they would give wherever soft and stiff ones both take part. A cross-section is for direct capture by many phonons alone, into one final structure, and is the coefficient over √(3kT/m), with the density-of-states mass. It leaves out capture through excited or hydrogen-like states, other vibrations, Auger capture and light, so a real one can be far larger. The carrier is taken to be in its band, though many oxides trap holes by themselves. A host's atom between the sites, with an empty site beside it, has sometimes just swung aside by about 1 Å, with its bonds whole. A small v is a vacancy.", "notes_with_values_in_HSE06_unless_they_name_another_method": ["Some of these results are doubtful; see the notes after them."], "band_gap_eV": {"HSE06": 2.54, "DD-r²SCAN": 3.35, "HISS": 3.46, "r²SCAN": 1.26}, "level_above_valence_band_eV": {"HSE06": 0.31, "DD-r²SCAN": 0.69, "HISS": 0.69}, "distance_between_the_minima_u½Å": {"HSE06": 2.24, "DD-r²SCAN": 2.39, "HISS": 2.51}, "longest_move_of_an_atom_Å": {"HSE06": 0.17, "DD-r²SCAN": 0.19, "HISS": 0.21}, "part_of_each_relaxation_energy_from_ions_beyond_the_cell_eV": 0.21, "states": [{"charge": 1, "net_spin_μB": 1, "structure_in_HSE06": "One Se lies on a 4-fold site of O, with 4 Zn at 2.38 to 2.49 Å.", "relaxation_is_a_rough_one_from_an_extended_curve_in": "HSE06", "relaxation_energy_eV": {"HSE06": 0.5, "DD-r²SCAN": 0.55, "HISS": 0.65}, "phonon_energy_meV": {"HSE06": 22, "DD-r²SCAN": 23, "HISS": 24}, "Huang_Rhys_factor": {"HSE06": 16.0, "DD-r²SCAN": 18.0, "HISS": 22.0}}, {"charge": 0, "net_spin_μB": 0, "structure_in_HSE06": "One Se lies on a 4-fold site of O, with 4 Zn at 2.33 to 2.35 Å.", "relaxation_energy_eV": {"HSE06": 0.61, "DD-r²SCAN": 0.68, "HISS": 0.77}, "phonon_energy_meV": {"HSE06": 27, "DD-r²SCAN": 27, "HISS": 29}, "Huang_Rhys_factor": {"HSE06": 18.0, "DD-r²SCAN": 20.0, "HISS": 22.0}}], "electron_capture": {"reaction": "Se_O(+1) + e⁻ → Se_O(0)", "centre": "attractive", "energy_released_eV": {"HSE06": 2.23, "DD-r²SCAN": 2.66, "HISS": 2.77}, "Marcus's_barrier_eV": {"HSE06": 1.26, "DD-r²SCAN": 1.7, "HISS": 1.49}, "emitted_light_eV": {"HSE06": 1.62, "DD-r²SCAN": 1.98, "HISS": 2.0}, "its_width_at_0_K_eV": {"HSE06": 0.38, "DD-r²SCAN": 0.39, "HISS": 0.41}, "absorbed_light_that_frees_the_carrier_eV": {"DD-r²SCAN": 3.21, "HISS": 3.43}, "doubts_on_the_cross_section": "In HSE06 the capture releases over three times its relaxation energy, where one vibration gives far too little, and other routes usually take over. The coupling along the line is very weak, as it is where symmetry forbids it, so other vibrations, or a band just past the edge, may carry the capture. An attractive centre often captures much faster through its hydrogen-like states.", "direct_multiphonon_cross_section_at_300_K_cm²": {"HSE06": "under 1e-24", "DD-r²SCAN": "under 1e-24", "HISS": "under 1e-24"}, "in_HSE06": {"coupling_eV_per_u½Å": 0.0027, "coupling_taken_at": "Se_O(+1)", "Sommerfeld_factor_at_300_K": 8.9}}, "hole_capture": {"reaction": "Se_O(0) + h⁺ → Se_O(+1)", "centre": "neutral", "energy_released_eV": {"HSE06": 0.31, "DD-r²SCAN": 0.69, "HISS": 0.69}, "barrier_rests_on_an_extended_curve_in": "HSE06, DD-r²SCAN and HISS", "barrier_on_the_curves_eV": {"HSE06": 0.02, "DD-r²SCAN": 0.01, "HISS": 0.0}, "Marcus's_barrier_eV": {"HSE06": 0.03, "DD-r²SCAN": 0.0, "HISS": 0.0}, "emitted_light_eV": {"DD-r²SCAN": 0.14}, "absorbed_light_that_frees_the_carrier_eV": {"HSE06": 0.92, "DD-r²SCAN": 1.37, "HISS": 1.46}, "direct_multiphonon_cross_section_at_300_K_cm²": {"HSE06": 2.5e-15, "DD-r²SCAN": 5.2e-15, "HISS": 6.6e-15}, "its_range_among_the_hybrids_in_decades": 0.4, "in_HSE06": {"coupling_eV_per_u½Å": 0.016, "coupling_taken_at": "Se_O(+1)", "Sommerfeld_factor_at_300_K": 1.0, "coefficient_at_300_K_cm³_per_s": 2.2e-08, "cross_section_cm²": {"150 K": 3.6e-15, "450 K": 1.9e-15}, "its_activation_energy_near_300_K_eV": -0.01}}, "agreement_between_methods": {"the_level_lies": {"in the gap's lower half": "HSE06, DD-r²SCAN and HISS"}, "the_lower_barrier_on_the_curves_is": {"the hole's": "HSE06, DD-r²SCAN and HISS"}, "the_electron's_capture_is": {"inverted": "HSE06, DD-r²SCAN and HISS"}, "the_hole's_capture_is": {"not inverted": "HSE06", "inverted": "DD-r²SCAN and HISS"}, "range_of_λ_among_the_hybrids_as_percent_of_its_mean": 25}, "atoms_in_HSE06": {"orbital_that_takes_the_carrier": "By Löwdin's projections at x = 0.5 and one k-point, which can make like atoms differ, it has 50% on Se1 (mostly p), 8% on O1 (mostly p), 7% on O3 (mostly p) and 5% on O2 (mostly p), and 6% on the half of the atoms that is furthest from the defect.", "bonds_and_near_distances_that_change_most_Å_from_+1_to_0": ["Zn4–Se1 2.485 → 2.348", "Zn3–Se1 2.397 → 2.330", "Zn2–Se1 2.383 → 2.331", "Zn5–O1 2.017 → 1.966", "Zn1–Se1 2.375 → 2.331", "O4–Zn4 1.919 → 1.962"], "columns": "atom | place at x = 0, in Å from the defect's middle | move to x = 1, in Å | moments at x = 0 and 1, in μB | Bader charges likewise", "nearest_atoms": ["Se1 | 0.00 0.00 0.00 | 0.00 0.01 0.03 | 0.49 0.00 | -0.55 -0.89", "Zn1 | 1.93 -1.12 0.81 | -0.03 0.02 0.00 | 0.01 0.00 | 1.21 1.19", "Zn2 | 0.01 2.25 0.80 | -0.01 -0.05 0.02 | 0.02 0.00 | 1.21 1.19", "Zn3 | -1.96 -1.15 0.77 | 0.07 0.05 0.05 | 0.04 0.00 | 1.22 1.19", "Zn4 | -0.03 0.00 -2.48 | 0.04 0.00 0.17 | 0.07 0.00 | 1.25 1.21", "O1 | 1.64 -0.95 -2.59 | 0.03 -0.02 -0.08 | 0.08 0.00 | -1.27 -1.30", "O2 | 0.01 1.92 -2.61 | 0.00 0.01 -0.05 | 0.06 0.00 | -1.28 -1.30", "O3 | -1.63 -0.95 2.67 | -0.04 -0.02 0.09 | 0.07 0.00 | -1.27 -1.31", "O4 | -1.68 -0.97 -2.64 | 0.01 0.01 -0.03 | 0.03 0.00 | -1.29 -1.30", "O5 | -1.67 -2.91 0.05 | 0.00 0.02 0.01 | 0.00 0.00 | -1.30 -1.30", "O6 | 1.68 2.91 0.06 | -0.01 0.00 0.01 | 0.00 0.00 | -1.30 -1.30", "Zn5 | 1.68 -0.97 -4.60 | -0.02 0.01 -0.03 | 0.01 0.00 | 1.30 1.30"]}, "curves_in_HSE06": {"columns": "x | Q in u½Å | the cell's energy in eV above its own minimum, of Se_O(+1) | of Se_O(0). Brackets mark a point that the curve leaves out, as one charge's electrons are changing their state there or before it, and a dash one that wasn't obtained.", "points": ["-2.88 | -6.46 | 2.659 | 5.271", "-2.16 | -4.83 | 1.419 | 3.545", "-1.42 | -3.17 | 0.601 | 2.145", "-0.68 | -1.53 | 0.141 | 1.088", "0.00 | 0.00 | 0.000 | 0.401", "0.25 | 0.56 | 0.018 | 0.230", "0.50 | 1.12 | 0.073 | 0.104", "0.75 | 1.68 | 0.162 | 0.026", "1.00 | 2.24 | (0.271) | 0.000", "1.58 | 3.54 | (0.556) | 0.150", "2.15 | 4.82 | (1.054) | 0.615", "2.71 | 6.08 | – | 1.415", "3.28 | 7.36 | – | 2.617"]}, "host_crystal": {"primitive_cell_Å": ["3.2354 0.0000 0.0000", "-1.6177 2.8020 0.0000", "0.0000 0.0000 5.2115"], "supercell_matrix": [[2, 4, -1], [1, -3, -1], [-4, -3, -1]], "nearest_image_Å": 12.4, "means_over_directions_in_r²SCAN": {"optical_permittivity": 4.36, "static_permittivity": 9.08, "mean_longitudinal_optical_phonon_meV": 70}, "masses_of_one_band_and_valley_in_HSE06": {"electron": {"density_of_states": 0.25, "harmonic_mean": 0.25}, "hole": {"density_of_states": 1.7, "harmonic_mean": 0.7}}}, "notes_on_the_results": {"notes_with_values_in_HSE06_unless_they_name_another_method": ["In DD-r²SCAN the carrier changes its orbital on the defect between the minima. The curves keep to one orbital, so barriers beyond that change are less sure.", "In r²SCAN a carrier spread over the cell on relaxing, so there are no values."]}, "run_times": ["HSE06 relaxation and search for lower electronic states in our DFT code, 3 runs (140 atoms): 18 to 29 s each on one H100.", "HSE06 in our DFT code: both charges' relaxations, the points of both curves, and the searches for lower electronic states (140 atoms): 188 s on one H100.", "HSE06 relaxation of the perfect supercell, and band edges in the primitive cell, in our DFT code (140 atoms): 13 s on one H200.", "HSE06 electron–phonon couplings with the band edges in our DFT code (140 atoms): 118 s on one H100.", "DD-r²SCAN in our DFT code: both charges' relaxations, the points of both curves, and the searches for lower electronic states (140 atoms): 250 s on one H100.", "DD-r²SCAN relaxation of the perfect supercell, and band edges in the primitive cell, in our DFT code (140 atoms): 17 s on one H200.", "HISS in our DFT code: both charges' relaxations, the points of both curves, and the searches for lower electronic states (140 atoms): 249 s on one H100.", "HISS relaxation of the perfect supercell, and band edges in the primitive cell, in our DFT code (140 atoms): 26 s on one H200.", "r²SCAN in our DFT code: both charges' relaxations, the points of both curves, and the searches for lower electronic states (140 atoms): 718 s on 32 vCPUs (AMD EPYC 9755).", "r²SCAN relaxation of the perfect supercell, and band edges in the primitive cell, in our DFT code (140 atoms): 12 s on 32 vCPUs (AMD EPYC)."]}